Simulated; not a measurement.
{"formula": "Sc2IrPt", "space_group": "P4/mmm", "property": "optical response and colour of a metal", "method": {"name": "r²SCAN", "program": "dft", "known_error": "In our tests on 21 metals, its reflectance near 633 nm missed the measured one by 4 percentage points in the median, but by 19 to 28 in copper, TiN and AuAl₂, and in an earlier test by 38 in VN."}, "notes": ["The spectrum is that of independent particles, without local fields or spin–orbit coupling. The free electrons' damping isn't calculated, but taken as 0.1 eV. The transitions between bands are smeared by 0.1 eV, and their lifetimes, which would smooth peaks and dips, are left out.", "A reflectance is a flat surface's at normal incidence, and the colour is that of its mirror reflection in daylight. They and ε are means over polarisations. The film is free-standing and has that mean ε, and the sunlight is AM1.5G. The sphere is far smaller than the wavelength, and a value for a range is a mean over photon energy. The dip is the lowest clear local minimum from 390 to 750 nm, and its place is only rough.", "The lowest plasmon is taken as the first energy at which ε₁ rises through zero with an ε₂ under 2, or under 5 if that zero is sharp. The strongest peak of energy loss can lie far higher. Over 8 eV ε₁ often grazes zero, so the plasmon can be many eV wide, and another zero could have counted. Its energy hasn't been tested against measurement."], "caution": "The crystal's structure or ground state is in some doubt; see the notes after the results.", "values": {"unscreened_plasma_energy_of_free_electrons_eV": 6.48, "least_unscreened_plasma_energy_over_polarisations_eV": 5.31, "polarisation_of_plasmon_and_onset": "across c", "lowest_plasmon_eV": 12.16, "interband_onset_eV": null, "reflectance_percent": {"450 nm": 27, "550 nm": 51, "633 nm": 62, "650 nm": 64}, "permittivity_at_633_nm": {"ε1": -7.1, "ε2": 9.7}, "dip_in_reflectance": {"wavelength_nm": 410, "reflectance_percent": 27}, "interband_ε2": {"0.5 eV": 71, "0.75 eV": 32, "1 eV": 17, "1.25 eV": 14, "1.5 eV": 13, "2 eV": 8.8, "3 eV": 5.7, "5 eV": 16}, "plasmonic_quality_−ε1/ε2_at_633_nm": 0.73, "colour_CIELAB": {"L*": 76, "a*": 4, "b*": 28, "C*": 28}, "sunlight_absorbed_by_an_opaque_piece_percent": 36, "daylight_through_a_10_nm_film_percent": 48, "width_of_hyperbolic_range_eV": 0.0, "absorption_of_a_small_sphere_in_water_um2_per_um3": {"400 to 700 nm": 26, "700 to 1350 nm": 4.9}, "mean_interband_ε2_from_800_to_2500_nm": 25}, "structure": {"cell": {"a": 4.635, "c": 3.192}, "sites": [["Sc", "2e", 0, 0.5, 0.5], ["Ir", "1a", 0, 0, 0], ["Pt", "1c", 0.5, 0.5, 0]], "relaxed_in": "r²SCAN", "starting_structure": "a calculated one from the Alexandria database"}, "ground_state": {"method": "r²SCAN", "program": "dft", "energy_above_hull_meV_per_atom": 25, "magnetic_order": "none"}, "notes_on_the_results": {"notes": ["The free electrons' plasma energy is 6.48 eV (7.0 across c and 5.3 along c). The plasmon is given for light polarised across c, where the crystal conducts best. That polarisation's ε₁ first rises through zero at 2.49 eV, but with an ε₂ of 4.1 that is too damped to count as a plasmon. With such a loss a zero counts only if its width is under a fifth of its energy, and this one's width is 0.52 eV. The lowest zero that is sharp, or has little loss, is the plasmon at 12.16 eV.", "Up to 8 eV, the mean ε₂ of the transitions between bands has a local peak of 16 at 4.8 eV. For light polarised across c, the ε₂ of the transitions between bands is already over 1 at 0.3 eV, the lowest energy that is looked at, so no onset is given. A clear window, in which it stays under 1 just above the plasmon, is looked for only where the plasmon lies under 5 eV.", "At 633 nm, depending on the polarisation, it reflects 64% across c and 59% along c, a contrast of 5 points.", "Between 0.5 and 5 eV, a small sphere of it in water absorbs with its most prominent peak at 2.34 eV, where its cross-section for each volume is 43 μm² per μm³ and ε is −2.4 + 4.6i. The sphere's plasmon needs ε₁ near −3.5 and a small ε₂.", "From 4.89 eV to 4.99 eV, ε₁ is negative for one polarisation and positive for another, and that is the widest of several such stretches. But to count as hyperbolic it has to be larger in size than ε₂ in both, and no such range is 0.05 eV wide. Within that stretch it comes nearest at 4.95 eV, where ε is −0.81 + 17i across c and 0.63 + 15i along c.", "The remaining notes are on the crystal's structure and ground state.", "The crystal's relaxation began in space group Cmmm with 4 atoms in the primitive cell, and ended within 0.03 Å of the higher symmetry of space group P4/mmm.", "Another structure of this formula, one from Alexandria in space group P4/mmm too but with its atoms arranged differently, lies 11 meV per atom below the crystal."]}, "run_times": {"this_property": ["r²SCAN single point with independent-particle optics (4 atoms, 882 k-points, 441-point k-mesh for the optics, 71 bands, k·p interpolation between the k-points): 66 s on 4 vCPUs (Intel Xeon)."]}}